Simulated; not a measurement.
{"formula": "Y3ScP4", "space_group": "Cmmm", "property": "optical response and colour of a metal", "method": {"name": "r²SCAN", "program": "dft", "known_error": "In our tests on 21 metals, its reflectance near 633 nm missed the measured one by 4 percentage points in the median, but by 19 to 28 in copper, TiN and AuAl₂, and in an earlier test by 38 in VN."}, "notes": ["The spectrum is that of independent particles, without local fields or spin–orbit coupling. The free electrons' damping isn't calculated, but taken as 0.1 eV. The transitions between bands are smeared by 0.1 eV, and their lifetimes, which would smooth peaks and dips, are left out.", "A reflectance is a flat surface's at normal incidence, and the colour is that of its mirror reflection in daylight. They and ε are means over polarisations. The film is free-standing and has that mean ε, and the sunlight is AM1.5G. The sphere is far smaller than the wavelength, and a value for a range is a mean over photon energy.", "The lowest plasmon is taken as the first energy at which ε₁ rises through zero with an ε₂ under 2, or under 5 if that zero is sharp. The strongest peak of energy loss can lie far higher."], "structure": {"cell": {"a": 7.912, "b": 11.195, "c": 3.96}, "sites": [["Y", "2a", 0, 0, 0], ["Y", "4f", 0.25, 0.25, 0.5], ["Sc", "2b", 0.5, 0, 0], ["P", "4h", 0.2598, 0, 0.5], ["P", "4i", 0, 0.2549, 0]], "relaxed_in": "r²SCAN", "starting_structure": "a calculated one from the Alexandria database"}, "values": {"unscreened_plasma_energy_of_free_electrons_eV": 1.89, "polarisation_of_plasmon_and_onset": "none, as they are those of the mean ε", "lowest_plasmon_eV": 0.51, "interband_onset_eV": null, "width_of_clear_window_above_plasmon_eV": 0.28, "reflectance_percent": {"450 nm": 36, "550 nm": 37, "633 nm": 38, "650 nm": 38}, "permittivity_at_633_nm": {"ε1": 8.2, "ε2": 11}, "interband_ε2": {"0.5 eV": 0.86, "0.75 eV": 0.61, "1 eV": 7.0, "1.25 eV": 11, "1.5 eV": 13, "2 eV": 11, "3 eV": 9.7, "5 eV": 7.8}, "colour_CIELAB": {"L*": 67, "a*": 0, "b*": 1, "C*": 1}, "sunlight_absorbed_by_an_opaque_piece_percent": 62, "daylight_through_a_10_nm_film_percent": 38, "width_of_hyperbolic_range_eV": 0.0, "absorption_of_a_small_sphere_in_water_um2_per_um3": {"400 to 700 nm": 12, "700 to 1350 nm": 4.1}, "mean_interband_ε2_from_800_to_2500_nm": 6.8}, "ground_state": {"method": "r²SCAN", "program": "dft", "energy_above_hull_meV_per_atom": 24, "magnetic_order": "none"}, "notes_on_the_results": {"notes": ["The free electrons' plasma energy is 1.89 eV (1.9 along a, 2.0 along b and 1.8 along c). With the transitions between bands, the lowest plasmon lies at 0.51 eV, where the mean ε₁ rises through zero and ε₂, with the free electrons' part, is 3.5. With such a loss a zero counts only if its width is under a fifth of its energy, and this one's width is 0.10 eV, which depends on the assumed damping. By axis, the lowest plasmons are: 0.51 eV along a, none under 8 eV (a zero at 0.50 eV is too damped) along b and 0.51 eV along c.", "Up to 8 eV, the mean ε₂ of the transitions between bands has a local peak of 13 at 1.5 eV. It is already over 1 at 0.3 eV, the lowest energy that is looked at, so no onset is given. But it falls under 1 higher up. Counting only energies below 5 eV, it stays there longest from 0.48 eV, and that stretch ends at 0.79 eV. It stays under 1 from the plasmon up to 0.79 eV, which is a clear window of 0.28 eV.", "The absorption of a small sphere of it in water has no strong, clear peak between 0.5 and 5 eV, but rises to 48 μm² per μm³ by 5 eV. The sphere's plasmon needs ε₁ near −3.5 and a small ε₂.", "From 6.12 eV to 6.43 eV, ε₁ is negative for one polarisation and positive for another. But to count as hyperbolic it has to be larger in size than ε₂ in both, and no such range is 0.05 eV wide. Within that stretch it comes nearest at 6.18 eV, where ε is 0.40 + 8.3i along a, −0.60 + 9.3i along b and 0.49 + 7.6i along c."]}, "run_times": {"this_property": ["r²SCAN single point with independent-particle optics (8 atoms, 336 k-points, 168-point k-mesh for the optics, 104 bands, k·p interpolation between the k-points): 46 s on 4 vCPUs (AMD EPYC)."]}}